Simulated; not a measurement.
{"formula": "NiCuAs2", "space_group": "P-3m1", "property": "orbital make-up of the electronic states", "method": {"name": "r²SCAN, with Löwdin's projections of the states", "program": "our DFT code", "known_error": "In our tests on 61 crystals, our DFT code and VASP agreed within 0.05 eV on a centre and 1 point on a share nine times in ten, but another choice of orbitals often changes a share by 10 to 60% of itself, and typically moves a centre by 0.1 eV, or by 0.3 for an early metal's d and 0.7 for a metal's p."}, "notes": ["Our DFT code projects the states on free atoms' orbitals, made orthogonal by Löwdin's method, and our own script averages over energy, so counts and shares are approximate.", "A shell's centre is the mean energy of the middle 80% of its filled states, over all its element's atoms, and its marks are the means around their 10% and 90% points. Its count includes its share of the bonds, so a formally empty shell has one too.", "Energies are from the Fermi level, and states are counted down to −12 eV, or −17 for As 4s and As 4p. A shell may have gaps between its marks, so its centre is a mean and needn't be a level. Weight in a distant band can pull a mark far out, and the centre too.", "Densities of states are of both spins, and are converged to about 5%, except beside narrow peaks and in dips. Those at the Fermi level are averaged over about 0.1 eV, so beside a steep edge they take in its tail.", "The rest of the states lies in shells that aren't named, such as most elements' outer s, or in no orbital, as between the atoms. Most metals' empty p shells aren't projected on, so their neighbours' counts and shares take in part of that weight."], "values": {"filled_shells": {"Ni 3d": {"electrons_per_atom": 8.8, "centre_eV": -2.59, "lower_mark_eV": -4.5, "upper_mark_eV": -1.2}, "Cu 3d": {"electrons_per_atom": 9.7, "centre_eV": -3.3, "lower_mark_eV": -4.6, "upper_mark_eV": -1.9}, "As 4s": {"electrons_per_atom": 1.8, "centre_eV": -11.35, "lower_mark_eV": -13.3, "upper_mark_eV": -4.9}, "As 4p": {"electrons_per_atom": 3.6, "centre_eV": -4.04, "lower_mark_eV": -6.9, "upper_mark_eV": -0.9}}, "states_at_the_fermi_level_per_eV_per_atom": 0.34, "mean_states_per_eV_per_atom_in_ranges_from_the_fermi_level": {"−1.5 to 0 eV": 0.56, "−0.3 to 0 eV": 0.37, "0 to 0.3 eV": 0.32, "0 to 1.5 eV": 0.39}, "shares_at_the_fermi_level_percent": {"As 4p": 52, "Ni 3d": 24, "Cu 3d": 10, "As 4s": 7, "the rest": 7}, "states_at_the_fermi_level_per_eV_per_atom_of_its_element": {"Ni 3d": 0.32, "Cu 3d": 0.13, "As 4s": 0.048, "As 4p": 0.35}}, "structure": {"cell": {"a": 3.73, "c": 4.992}, "sites": [["Ni", "1a", 0, 0, 0], ["Cu", "1b", 0, 0, 0.5], ["As", "2d", "1/3", "2/3", 0.2185]], "relaxed_in": "r²SCAN", "starting_structure": "a calculated one from the Alexandria database"}, "ground_state": {"method": "r²SCAN", "program": "our DFT code", "energy_above_hull_meV_per_atom": 56, "magnetic_order": "none"}, "notes_on_the_results": {"notes": ["Within 1.5 eV of the Fermi level the density of states, per eV and atom and averaged over about 0.1 eV, is highest (0.76) at the lower end of that range. Within 1.5 eV of the Fermi level it is lowest (0.30) at +0.25 eV."]}, "run_times": {"this_property": ["Our DFT code, r²SCAN single point with density of states (4 atoms, 847 k-points, 5,200-point k-mesh for the density of states): 18 s on 4 vCPUs (AMD EPYC)."]}}